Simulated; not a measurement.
{"formula": "Ru3Sn7", "space_group": "Im-3m", "property": "relaxed structure and formation energy", "method": {"name": "r²SCAN", "program": "dft", "known_error": "On alloys and other crystals with few anions or none in our tests, it missed measured formation enthalpies by 0.05 eV per atom and volumes by 1.5% on average."}, "notes": ["A learned potential took the relaxation's first steps, and DFT finished it. No distortion of lower symmetry was looked for, except any that an order of spins or orbitals brings, so the crystal may be unstable against one.", "The values with spin–orbit coupling rest on a further run, with no atom moved. All the others leave it out.", "The hull is built from a list of measured and predicted phases of these elements, in the same method. Most of those were relaxed by a learned potential and then loosely by DFT, which in a few left the potential's cell as it was.", "In our tests the cohesive energies of 22 transition metals missed by 0.4 eV per atom on average, and a compound carries its elements' errors in proportion.", "The states at the Fermi level are averaged over about 0.1 eV.", "A label such as Sn1 counts that element's sites, in the structure's order.", "The formation energy is relative to hcp Ru and grey Sn.", "Our list of phases has no other structure of this formula, so none was compared.", "r²SCAN puts grey tin, the reference for Sn, about 0.1 eV per atom too far below white tin, the metal (against the real difference in Mehl et al., arXiv:2010.07168). So a metal's formation energy can be about 0.1 eV too high for each Sn atom, as our fit to measured intermetallics also finds, with a wide scatter. That changes its energy above the hull only where elemental Sn is a competing phase."], "values": {"formation_energy_eV_per_atom": -0.166, "energy_above_hull_meV_per_atom": 0, "cohesive_energy_eV_per_atom": 4.34, "band_gap_eV": 0.0, "states_at_fermi_level_per_eV_per_atom": 0.42, "unenhanced_sommerfeld_coefficient_mJ_per_K2_per_mol_of_atoms": 0.99, "density_g_per_cm3": 9.08, "volume_Å3_per_atom": 20.75, "magnetic_order": "none", "formation_energy_with_spin_orbit_eV_per_atom": -0.162, "band_gap_with_spin_orbit_eV": 0.0, "states_at_fermi_level_with_spin_orbit_per_eV_per_atom": 0.4, "dimensions_of_bonding": 3, "is_polar": false, "nearest_neighbours_Å": {"Ru–Sn": 2.75}, "neighbours": {"Ru": "8 Sn (4 at 2.75 and 4 at 2.76 Å) and 1 Ru at 2.91 Å", "Sn1": "4 Ru at 2.76 Å and 4 Sn at 3.32 Å", "Sn2": "3 Ru at 2.75 Å and 4 Sn (1 at 2.91 and 3 at 3.02 Å)"}, "lowest_mixture_of_other_formulas": [{"formula": "Ru2Sn3", "space_group": "P-4c2", "share_of_atoms": 0.75, "formation_energy_eV_per_atom": -0.151, "structure_is_from": "the Materials Project"}, {"formula": "Sn", "share_of_atoms": 0.25}], "energy_above_that_mixture_meV_per_atom": -53}, "measured": ["Measured at an unlisted temperature: a = 9.353 Å (Eriksson and Lanner, Acta Crystallographica E, 2001; COD 2200583). The relaxed volume is 1.4% larger. In the measured cell, the relaxed fractional coordinates put every atom within 0.01 Å of its measured place.", "Measured: band gap 0 eV (metallic, no gap).", "Measured: volume 20.46 Å³/atom (293 K, diffraction)."], "structure": {"cell": {"a": 9.397}, "sites": [["Ru", "12e", 0.345, 0, 0], ["Sn", "12d", 0.25, 0, 0.5], ["Sn", "16f", 0.1606, 0.1606, 0.1606]], "relaxed_in": "r²SCAN", "before_relaxation": {"source": "a measured one from the Crystallography Open Database", "space_group": "Im-3m", "cell": {"a": 9.353}, "sites": [["Ru", "12e", 0.3451, 0, 0], ["Sn", "12d", 0.25, 0, 0.5], ["Sn", "16f", 0.1611, 0.1611, 0.1611]]}}, "notes_on_the_results": {"notes": ["The relaxed crystal is itself among the listed phases, one from the Materials Project, and the Materials Project or the COD lists a sample in its space group.", "No lower state came from starting with parallel spins."]}, "run_times": {"relaxation_and_ground_state": ["r²SCAN single point, 5 runs (20 atoms): from 35 s (5×5×5 k-mesh, light settings) to 83 s (3×3×3 k-mesh, spin-polarised) on 4 vCPUs, summing to 5.2 min.", "r²SCAN relaxation, 2 runs (20 atoms): 21 s (5×5×5 k-mesh, 4 steps) and 31 s (4×4×4 k-mesh, 5 steps) on 16 vCPUs.", "r²SCAN single point with band energies (20 atoms, 5×5×5 k-mesh, bands at 29 k-points): 12 s on 16 vCPUs (AMD EPYC).", "r²SCAN single point with density of states (20 atoms, 4×4×4 k-mesh, 8×8×8 k-mesh for the density of states): 7 s on 16 vCPUs (AMD EPYC).", "r²SCAN+SOC single point with density of states (20 atoms, 4×4×4 k-mesh, 8×8×8 k-mesh for the density of states): 5.4 min on 16 vCPUs (Intel Xeon).", "Together these used 2.1 vCPU-hours."]}}